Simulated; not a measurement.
{"formula": "OsB2", "space_group": "Pmmn", "property": "surface energy and work function", "of": {"face": "(0 0 1)", "termination": "Os, with 2 B at 0.84 Å beneath it as cut"}, "method": {"name": "r²SCAN on a slab", "program": "our DFT code", "known_error": "In our r²SCAN tests, work functions were 0.2 eV too low on average and up to 0.7 (37 faces of 16 crystals), and five elements' mean surface energies within 21% of measurement; compounds' are untested."}, "notes": ["The surface stress is rough: in our test on one face of a metal, it went from 0.8 to 1.9 N/m with the mesh and the thickness.", "The cut breaks 29.7 Os–B (2.30 Å) and 29.7 Os–Os (3.03 Å) bonds per nm², for the two new faces together.", "The slab is bare and stoichiometric. A learned potential (PET-OMat) chose its cut and starting positions, from which r²SCAN relaxed it. A reconstruction may have been missed, and no other thickness was tried.", "The values leave out spin–orbit coupling."], "caution": "The crystal's structure or ground state is in some doubt; see the notes after the results.", "values": {"surface_energy_J_per_m2": 3.1, "work_function_eV": 3.96, "tensile_surface_stress_averaged_over_directions_N_per_m": 1.9, "outer_atoms_move_out_from_slab_middle_A": {"Os": -0.12}}, "structure": {"origin_choice": 2, "cell": {"a": 2.876, "b": 4.683, "c": 4.075}, "sites": [["Os", "2a", 0.25, 0.25, 0.1561], ["B", "4e", 0.25, 0.0557, 0.6388]], "relaxed_in": "r²SCAN", "starting_structure": "a measured one from the Crystallography Open Database", "slab": {"atoms": 24, "thickness_A": 16.3, "surface_cell": {"a": 2.88, "b": 4.68, "gamma": 90.0}}}, "ground_state": {"method": "r²SCAN", "program": "our DFT code", "energy_above_hull_meV_per_atom": 0, "magnetic_order": "none"}, "notes_on_the_results": {"notes": ["The remaining notes are on the crystal's structure and ground state.", "Only estimates put some other structures of this formula higher, so one may still be lower. They rest partly on a stored DFT result in VASP's r²SCAN, shifted by a fit to the scale of our DFT code's r²SCAN, and partly on a structure that a learned potential relaxed, and DFT didn't."]}, "run_times": {"this_property": ["The learned potential PET-OMat, first guess at the structure, which DFT may not use (6 atoms): 10 s on 4 vCPUs (AMD EPYC).", "The learned potential PET-OMat, screening and relaxations of candidate slabs, 3 runs (at most 112 atoms): from 33 s (1 face) to 3.8 min (12 faces) on 16 vCPUs (AMD EPYC), summing to 5.0 min.", "Our DFT code, r²SCAN relaxation in a fixed cell, 4 runs (cell with vacuum): from 12 s (24 atoms, 104 k-points, 5 steps) to 39 s (36 atoms, 64 k-points, 6 steps) on 16 vCPUs (AMD EPYC), summing to 90 s.", "Our DFT code, r²SCAN single point, 7 runs: from 8 s (6 atoms, 3,724 k-points) to 39 s (36 atoms, 121 k-points, cell with vacuum) on 16 vCPUs (AMD EPYC), summing to 2.3 min.", "Our DFT code, r²SCAN single point (6 atoms, 3,648 k-points): 21 s on 4 vCPUs (AMD EPYC).", "Together these used 2.4 vCPU-hours.", "These runs were for 4 cuts of its faces together."]}}